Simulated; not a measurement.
{"formula": "Sr5P3F", "space_group": "P6_3/mcm", "property": "large polarons", "method": {"name": "r²SCAN+rVV10, by Fröhlich's model and Feynman's solution of it, from the band masses, the Born charges and the vibrations at Γ, with the response to a field in r²SCAN", "program": "dft", "known_error": "In our tests on six simple semiconductors and halides, the electrons' coupling lay within 20% of the value that follows from measurements in five (listed by Devreese, arXiv:cond-mat/0004497) and was half of it in CuCl (whose measured phonon we took from memory), and holes, edges of d or f bands and compounds of Pb, Bi or Po weren't tested."}, "notes": ["Masses are in electron masses, at the polar phonons' energy from each band edge, and α is the Fröhlich coupling. The model leaves out short-range forces, which can trap a carrier whatever its α.", "Here k is in the reciprocal vectors of the cell that is given.", "The remaining notes are on the crystal's structure and ground state.", "The gap in r²SCAN+rVV10 is typically 20 to 30% too narrow, by our tests."], "caution": "Some of these results are doubtful; see the notes after them.", "values": {"electron_frohlich_coupling": null, "electron_polaron_binding_meV": null, "electron_polaron_mass_m_e": null, "hole_frohlich_coupling": null, "hole_polaron_binding_meV": null, "hole_polaron_mass_m_e": null, "mean_longitudinal_polar_phonon_meV": null}, "structure": {"cell": {"a": 8.726, "c": 6.895}, "sites": [["Sr", "4d", "1/3", "2/3", 0], ["Sr", "6g", 0.2471, 0, 0.25], ["P", "6g", 0.6078, 0, 0.25], ["F", "2b", 0, 0, 0]], "relaxed_in": "r²SCAN+rVV10", "starting_structure": "a guess, made by putting other elements into another crystal's structure, and relaxing or resizing it with learned potentials"}, "ground_state": {"method": "r²SCAN+rVV10", "program": "dft", "energy_above_hull_meV_per_atom": 0, "magnetic_order": "none"}, "notes_on_the_results": {"notes": ["A vibration at Γ is too near zero to tell whether the crystal would distort. It lies at 20i cm⁻¹, and its kinetic energy is 97% Sr.", "ε∞ is 6.99. What follows is for the undistorted crystal, and leaves out any vibration that stays imaginary with the long wave's own field. By the others, 1/ε∞ − 1/ε₀, as a mean over directions, is 0.111. The longitudinal polar modes that screen most lie between 7 and 38 meV. One mean stands for them only roughly. Of all this, only ε∞ counts as a value.", "Electrons, at Γ: the conductivity mass is 0.42, and α uses ⟨√m⟩² = 0.49. Summed over the polar modes, α is 1.88, and with a mean phonon of 24 meV the length √(ħ/2mω) is 17.9 Å. The polaron is bound by 47.1 meV, and its mass is 0.67. With the band's anisotropy, the coupling is taken to add to the polaron's mass as α = 2.40 would in a round band. By direction and band, the masses run from about 0.21 to 0.89 or more, so one mass stands for them only roughly. None of these numbers for the electrons counts as a value, since the crystal may distort, and since in r²SCAN+rVV10 another valley at a point near k = (0.24, 0.24, 0), or a flat stretch of the band, lies within 0.05 eV of their edge, and the model leaves that out.", "Holes, at Γ: the conductivity mass is 0.23, and α uses ⟨√m⟩² = 0.25. Summed over the polar modes, α is 1.36, and with a mean phonon of 24 meV the length √(ħ/2mω) is 25.1 Å. The polaron is bound by 33.6 meV, and its mass is 0.31. With the band's anisotropy, the coupling is taken to add to the polaron's mass as α = 1.61 would in a round band. None of these numbers for the holes counts as a value, since the crystal may distort.", "With so narrow a calculated gap, ε∞ and a light band's mass can be far off, and the polarons' values with them."]}, "run_times": {"this_property": ["r²SCAN+rVV10 finite-difference Γ-point phonons with their ground state, 2 runs (18 atoms): 78 s (80 k-points) and 3.4 min (252 k-points) on 16 vCPUs (AMD EPYC).", "r²SCAN DFPT permittivity and Born charges with their ground state (18 atoms, 80 k-points, 175-point k-mesh for the density and further k-points of its own for the field's response): 75 s on 16 vCPUs (AMD EPYC).", "r²SCAN+rVV10 single point with band energies (18 atoms, 36 k-points, bands at 42 k-points): 12 s on 16 vCPUs (AMD EPYC).", "r²SCAN+rVV10 single point with band energies (18 atoms, 36 k-points, bands at 8 k-points): 18 s on 4 vCPUs (AMD EPYC).", "Together these used 99 vCPU-minutes."]}}